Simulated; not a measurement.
{"formula": "KRh2P2", "space_group": "I4/mmm", "property": "surface energy and work function", "of": {"face": "(1 0 3)", "termination": "Rh, with P at 0.62 Å beneath it as cut"}, "method": {"name": "r²SCAN on a slab", "program": "dft", "known_error": "In our r²SCAN tests, work functions were 0.2 eV too low on average and up to 0.7 (37 faces of 16 crystals), and five elements' mean surface energies within 21% of measurement; compounds' are untested."}, "notes": ["The surface stress is rough: in our test on one face of a metal, it went from 0.8 to 1.9 N/m with the mesh and the thickness.", "The cut breaks 11.6 K–P (3.42 Å), 5.8 Rh–P (2.33 Å) and 5.8 Rh–Rh (2.76 Å) bonds per nm², for the two new faces together.", "The slab is bare and stoichiometric. A learned potential (PET-OMat) chose its cut and starting positions, from which r²SCAN relaxed it. A reconstruction may have been missed, and no other thickness was tried."], "caution": "Some of these results are doubtful; see the notes after them.", "values": {"surface_energy_J_per_m2": 0.84, "work_function_eV": 3.99, "tensile_surface_stress_averaged_over_directions_N_per_m": 0.0, "outer_atoms_move_out_from_slab_middle_A": {"Rh": -0.18}}, "structure": {"cell": {"a": 3.902, "c": 13.153}, "sites": [["K", "2a", 0, 0, 0], ["Rh", "4d", 0, 0.5, 0.25], ["P", "4e", 0, 0, 0.3463]], "relaxed_in": "r²SCAN", "starting_structure": "a measured one from the Crystallography Open Database", "slab": {"atoms": 25, "thickness_A": 14.6, "surface_cell": {"a": 3.9, "b": 9.02, "gamma": 102.5}}}, "ground_state": {"method": "r²SCAN", "program": "dft", "energy_above_hull_meV_per_atom": 0, "magnetic_order": "none"}, "notes_on_the_results": {"notes": ["Those differ slightly, which adds to the error of any difference between the runs, and can by itself fail a check."]}, "run_times": {"this_property": ["The learned potential PET-OMat, first guess at the structure, which DFT may not use (5 atoms): 8 s on 4 vCPUs (AMD EPYC).", "The learned potential PET-OMat, screening and relaxations of candidate slabs, 3 runs (at most 112 atoms): from 27 s (1 face) to 2.0 min (12 faces) on 16 vCPUs (AMD EPYC), summing to 3.3 min.", "r²SCAN relaxation in a fixed cell, 4 runs (cell with vacuum): from 17 s (20 atoms, 49 k-points, 4 steps) to 86 s (40 atoms, 30 k-points, 9 steps) on 16 vCPUs (AMD EPYC), summing to 3.1 min.", "r²SCAN single point (20 atoms, 100 k-points, cell with vacuum): 19 s on 16 vCPUs (AMD EPYC).", "r²SCAN single point, 5 runs: from 15 s (10 atoms, 10×10×10 k-mesh) to 72 s (40 atoms, 56 k-points, cell with vacuum) on 16 vCPUs (AMD EPYC), summing to 3.2 min.", "r²SCAN single point, 2 runs (5 atoms): 57 s (1,932 k-points) and 59 s (2,016 k-points) on 4 vCPUs (AMD EPYC).", "Together these used 2.8 vCPU-hours.", "These runs were for 4 cuts of its faces together."]}}